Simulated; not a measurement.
{"formula": "SrZrO3", "space_group": "I4/mcm", "property": "Seebeck coefficient against doping and temperature", "of": {"carriers": "holes"}, "method": {"name": "Boltzmann equation at a constant relaxation time, on HSE06's bands with spin–orbit coupling, as our own script fitted them to its levels and r²SCAN's", "program": "The DFT code and BoltzTraP2 26.3.1"}, "notes": ["BoltzTraP2 interpolated the bands from 174 k-points that symmetry leaves distinct, and misses further points near the edges by about 1 meV.", "Each mass is that of one parabolic band with as many holes and the same conductivity or Seebeck coefficient.", "The values without an axis are for grains of all orientations side by side.", "While one sign of carrier conducts, the coefficient depends on how the relaxation time changes with energy, and not on its length. The second set of values has scattering in proportion to the density of states, which in doped crystals missed measurements by more, nearly always falling short, and sometimes had the wrong sign.", "Doping only moves the Fermi level in the static crystal's bands, which is crude at 10²¹ per cm³. Phonon drag and polarons are left out, and whether the crystal can be so doped or so heated isn't calculated.", "The remaining notes are on the crystal's structure and ground state.", "A real form can lie above another if it is made at high pressure or temperature. DFT can also misrank two forms, as r²SCAN puts rutile above anatase, and hcp Co above bcc.", "The gap in r²SCAN is typically 20 to 30% too narrow, by our tests."], "caution": "Some of these results are doubtful; see the notes after them.", "values": {"net_doping_per_cm3": [1e+18, 1e+19, 1e+20, 1e+21], "seebeck_coefficient_microvolt_per_K": {"300 K": [732, 534, 337, 151], "600 K": [818, 620, 422, 229], "900 K": [872, 674, 475, 280]}, "seebeck_coefficient_with_scattering_by_density_of_states_microvolt_per_K": {"300 K": [691, 492, 296, 113], "600 K": [765, 567, 369, 175], "900 K": [817, 619, 421, 227]}, "seebeck_coefficient_by_axis_microvolt_per_K": {"a": {"300 K": [737, 539, 342, 158], "600 K": [831, 633, 435, 243], "900 K": [886, 688, 490, 295]}, "c": {"300 K": [728, 530, 333, 144], "600 K": [804, 606, 408, 214], "900 K": [854, 656, 457, 262]}}, "conductivity_over_relaxation_time_1e18_per_ohm_m_s": {"300 K": [0.012, 0.12, 1.2, 12], "600 K": [0.011, 0.11, 1.1, 10], "900 K": [0.0091, 0.091, 0.9, 8.8]}, "conductivity_over_relaxation_time_by_axis_1e18_per_ohm_m_s": {"a": {"300 K": [0.0088, 0.088, 0.88, 8.7], "600 K": [0.0082, 0.082, 0.82, 8.1], "900 K": [0.0075, 0.075, 0.75, 7.3]}, "c": {"300 K": [0.019, 0.19, 1.9, 18], "600 K": [0.015, 0.15, 1.5, 15], "900 K": [0.012, 0.12, 1.2, 12]}}, "fermi_level_below_the_valence_band_top_eV": {"300 K": [-0.16, -0.1, -0.04, 0.04], "600 K": [-0.37, -0.25, -0.13, 0.0], "900 K": [-0.61, -0.43, -0.25, -0.07]}, "conductivity_mass_in_electron_masses": {"300 K": [2.3, 2.3, 2.3, 2.4], "600 K": [2.7, 2.7, 2.7, 2.8], "900 K": [3.1, 3.1, 3.1, 3.2]}, "seebeck_mass_in_electron_masses": {"300 K": [6.4, 6.4, 6.3, 6.2], "600 K": [6.2, 6.2, 6.2, 6.2], "900 K": [6.2, 6.2, 6.2, 6.3]}, "highest_power_factor_over_relaxation_time_1e10_W_per_m_K2_s": {"300 K": 27, "600 K": 54, "900 K": 69}, "doping_at_that_power_factor_per_cm3": {"300 K": 1e+21, "600 K": 1e+21, "900 K": 1e+21}, "seebeck_coefficient_at_that_power_factor_microvolt_per_K": {"300 K": 151, "600 K": 229, "900 K": 280}, "gap_of_these_bands_eV": 5.2}, "structure": {"cell": {"a": 5.771, "c": 8.358}, "sites": [["Sr", "4b", 0, 0.5, 0.25], ["Zr", "4c", 0, 0, 0], ["O", "4a", 0, 0, 0.25], ["O", "8h", 0.192, 0.692, 0]], "relaxed_in": "r²SCAN", "starting_structure": "a calculated one from the Materials Project"}, "ground_state": {"method": "r²SCAN", "program": "dft", "energy_above_hull_meV_per_atom": 10, "magnetic_order": "none"}, "notes_on_the_results": {"notes": ["The bands are r²SCAN's, corrected by a fit to HSE06's own levels at 54 k-points. Near the edges the fit misses a point that is left out of it by about 6 meV, on average.", "The bands have a gap of 5.20 eV, against a gap of 4.21 eV in r²SCAN with spin–orbit coupling.", "Within 0.3 eV of their top, the valence bands have maxima at the zone-boundary point k = (0.5, 0.5, 0) (2 valleys), at Γ (one valley, shared by 2 bands, 0.09 eV lower), at a point near k = (0.21, 0, 1) (4 valleys, 0.12 eV lower), at Γ (one valley, 0.14 eV lower) and further off at other points. Here k is in the reciprocal axes of the conventional cell. Valleys with a barrier of under 15 meV between them count as one.", "The highest power factor is sought among the dopings of 10¹⁷ to 10²¹ per cm³ that give the coefficient the carriers' own sign, and leave the Fermi level within 0.5 eV of the gap. At 300, 600 and 900 K it is still rising at one of those limits.", "The remaining notes are on the crystal's structure and ground state.", "The crystal lies 10 meV per atom above another structure of this formula, a measured one (COD 1528398) in space group Pnma."], "on_the_method": {"known_error": "In our only tests with gaps over 1 eV in r²SCAN, on three oxides and TiCoSb, whose gaps reach 2.2 eV, it fell short of all 14 measured coefficients, typically by a third."}}, "run_times": {"this_property": ["r²SCAN+SOC single point with band energies, 4 runs (10 atoms, 75 k-points): from 6 s (bands at 18 k-points) to 23 s (bands at 135 k-points) on 16 vCPUs (AMD EPYC), summing to 47 s.", "r²SCAN+SOC single point with band energies (10 atoms, 75 k-points, bands at 6 k-points): 16 s on 4 vCPUs (AMD EPYC).", "Gaussian-process model of a hybrid's correction to the bands, 3 runs: 1 to 2 s each on 4 vCPUs (AMD EPYC), summing to 5 s.", "HSE06+SOC single point with band energies, 2 runs (10 atoms, 3×3×3 k-mesh, light settings): 67 s (bands at 20 k-points) and 72 s (bands at 28 k-points) on 16 vCPUs (AMD EPYC).", "BoltzTraP2, band interpolation and Boltzmann transport (10 atoms, 12 bands, 174 irreducible k-points): 8 s on 4 vCPUs (AMD EPYC).", "BoltzTraP2, band interpolation and search for valleys (10 atoms, 12 bands, 174 irreducible k-points): 4 s on 4 vCPUs (AMD EPYC).", "Together these used 52 vCPU-minutes."]}}